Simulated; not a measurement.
{"formula": "C6H8Cl2O4Pb2", "space_group": "P2_1/c", "property": "refractive index and optical absorption", "method": {"name": "r²SCAN+rVV10 by independent particles, moved to HSE06's gap, without excitons, local fields, phonons or spin–orbit coupling", "program": "dft", "known_error": "In our tests on 54 crystals with direct gaps over 1.2 eV, it missed the refractive index measured below the gap by 3% on average, while Abbe numbers were about a quarter too high, and absorption near the edge was often only half the measured."}, "notes": ["Local fields, which are strong in a molecule or a molecular ion, would lower the index most along its bonds, and can halve the birefringence, though they hardly changed a carbonate's. If p, d or f levels of Pb form a band edge, spin–orbit coupling mixes them, which can brighten a weak or forbidden transition, though not one that parity forbids, and can shrink the spread between polarisations.", "The onsets share the error of HSE06's gap. In our tests on ten halides of Tl or Pb, HSE06 without spin–orbit coupling missed the measured gap by 0.3 eV on average, either way.", "In our tests on five halides of Tl or Pb, HSE06's gap with the coupling was 0.4 to 1.0 eV narrower than the measured one.", "Coordinates of k are in the reciprocal axes of the conventional cell.", "The remaining notes are on the crystal's structure and ground state.", "The gap in r²SCAN+rVV10 is typically 20 to 30% too narrow, by our tests.", "With spin–orbit coupling a gap in r²SCAN+rVV10 is usually too narrow, so it needn't be nearer the real one than the gap without."], "caution": "Some of these results are doubtful; see the notes after them.", "values": {"refractive_index_at_long_wavelengths": 1.93, "electronic_permittivity": 3.71, "refractive_index_at_589_nm": 1.97, "refractive_index_at_589_nm_by_polarisation": {"perpendicular to the bc plane": 1.91, "along b": 1.93, "along c": 2.08}, "birefringence_at_long_wavelengths": 0.152, "birefringence_at_589_nm": 0.169, "abbe_number": 28, "onset_of_direct_absorption_at_1_per_μm_eV": 5.1, "onset_above_band_gap_eV": 0.15, "onset_of_direct_absorption_at_10_per_μm_eV": 5.19, "direct_absorption_at_589_nm_per_μm": 0, "efficiency_of_an_ideal_solar_cell_0.5_μm_thick_by_direct_absorption_percent": 0.0}, "structure": {"cell": {"a": 4.166, "b": 27.724, "c": 5.542, "beta": 129.88}, "sites": [["Pb", "4e", -0.026, 0.1751, 0.1742], ["H", "4e", 0.0305, 0.5412, 0.1987], ["H", "4e", 0.1396, 0.5397, 0.7013], ["H", "4e", 0.2511, 0.0701, 0.8261], ["H", "4e", 0.4563, 0.5141, 0.2602], ["C", "4e", 0.0728, 0.5576, 0.8408], ["C", "4e", 0.1257, 0.5231, 0.0775], ["C", "4e", 0.3364, 0.6025, 0.9782], ["O", "4e", 0.4506, 0.6219, 0.8367], ["O", "4e", 0.4482, 0.6195, 0.2349], ["Cl", "4e", 0.0877, 0.2133, 0.7309]], "relaxed_in": "r²SCAN+rVV10", "starting_structure": "a measured one from the Crystallography Open Database"}, "ground_state": {"method": "r²SCAN+rVV10", "program": "dft", "energy_above_hull_meV_per_atom": 83, "magnetic_order": "none"}, "notes_on_the_results": {"notes": ["Every transition is moved up by 0.69 eV, which makes the least direct gap 5.10 eV, as in HSE06. The band gap in HSE06 is 4.95 eV, and without phonons nothing is absorbed between the two.", "The transition across r²SCAN+rVV10's least direct gap, at a point near k = (0.44, 0, −0.49), is weak: its Kane energy 2|p|²/m is 0.09 eV, as a mean over polarisations. That is summed over the 2 transitions within about 0.03 eV of the lowest. The first transition at that point whose mean Kane energy is 1 eV or more lies 0.10 eV higher. But absorption is strong just above that gap, so the transition across the least direct gap doesn't describe the edge.", "Some polarisation reaches 1 per μm at 5.10 eV, and at 5.18 eV all of them do, a spread of 0.09 eV. The first polarisation lies at 24° from a and the last along b, 90° apart.", "Up to 12 eV, the mean ε₂, smoothed, has a peak of 6.3 at 6.6 eV.", "Spin–orbit coupling, which is left out, narrows the least direct gap by 0.59 eV, and may move the onsets by as much."]}, "run_times": {"this_property": ["HSE06 single point with band energies (44 atoms, 20 k-points, bands at 8 k-points): 44 s on 32 vCPUs (AMD EPYC).", "r²SCAN+rVV10 single point with independent-particle optics, 2 runs (44 atoms, 45 k-points): 48 s (1 k-point for the optics, 70 empty bands) and 7.4 min (114 empty bands) on 16 vCPUs (AMD EPYC).", "Together these used 2.6 vCPU-hours."]}}